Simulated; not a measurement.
{"formula": "W2CuAl5", "space_group": "P4/mmm", "property": "electric field gradients and quadrupole couplings", "method": {"name": "r²SCAN", "program": "dft", "known_error": "In our tests on 74 crystals, 83 quadrupole couplings of various elements lay typically 10% from the measured ones, and within 25% four times in five, though small ones can be far off."}, "notes": ["The gradients are for atoms at rest. Vzz is the tensor's principal value of largest size. A coupling is the size of eQVzz/h, for the isotope's tabulated quadrupole moment Q (Stone, IAEA, INDC(NDS)-0833, 2021). A site's number counts its element's sites in the structure's order.", "Spin–orbit coupling is left out, which can move the gradients at and beside W. In our tests it moved some heavy elements' by next to nothing, and Bi's in Bi₂Se₃ by over half.", "We haven't compared a gradient at W1 and W2 with measurement, so the known error doesn't cover it."], "caution": "Some of these results are doubtful; see the notes after them.", "structure": {"cell": {"a": 3.761, "c": 8.186}, "sites": [["W", "1a", 0, 0, 0], ["W", "1d", 0.5, 0.5, 0.5], ["Cu", "1b", 0, 0, 0.5], ["Al", "1c", 0.5, 0.5, 0], ["Al", "4i", 0, 0.5, 0.2611]], "relaxed_in": "r²SCAN", "starting_structure": "a calculated one from the Materials Project"}, "values": {"sites": {"W1": {"Vzz_1e21_V_per_m2": -39.8, "asymmetry": 0.0}, "W2": {"Vzz_1e21_V_per_m2": -21.5, "asymmetry": 0.0}, "Cu": {"Vzz_1e21_V_per_m2": 3.76, "asymmetry": 0.0, "Vzz_axis": "along c", "isotope": "63Cu", "quadrupole_coupling_size_MHz": 20.0, "highest_NQR_line_MHz": 9.99}, "Al1": {"Vzz_1e21_V_per_m2": 4.32, "asymmetry": 0.0, "isotope": "27Al", "quadrupole_coupling_size_MHz": 15.3, "highest_NQR_line_MHz": 4.6}, "Al2": {"Vzz_1e21_V_per_m2": -1.18, "asymmetry": 0.86, "isotope": "27Al", "quadrupole_coupling_size_MHz": 4.2, "highest_NQR_line_MHz": 1.14}}}, "ground_state": {"method": "r²SCAN", "program": "dft", "energy_above_hull_meV_per_atom": 30, "magnetic_order": "none"}, "notes_on_the_results": {"notes": ["By Löwdin's projections, Cu's d orbitals hold 9.67 electrons, and dxy + dx²−y² − (dxz + dyz)/2 − dz² is −0.09, with z along the axis of Vzz. These counts move charge from anions to cations, so they compare only between sites with like neighbours, and to about 0.03 electron. A positive imbalance makes Vzz more positive, but uneven p orbitals, which aren't counted, often outweigh it.", "At W1, W2, Al1 and Al2, a coarser mesh of k-points may change the gradient by up to a quarter, or by 0.04 × 10²¹ V/m² where it is small.", "Where the asymmetry is near 1, Vzz's sign and axis say little."]}, "run_times": {"this_property": ["r²SCAN single point with electric field gradients (8 atoms, 3,388 k-points): 8 s on 16 vCPUs (Intel Xeon).", "r²SCAN single point with electric field gradients (8 atoms, 1,620 k-points): 24 s on 4 vCPUs (Intel Xeon).", "r²SCAN single point (8 atoms, 726 k-points): 17 s on 4 vCPUs (Intel Xeon).", "Together these used 4.9 vCPU-minutes."]}}